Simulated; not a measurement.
{"material": "amorphous C₉₀B₅N₅ at 3.092 g/cm³", "nominal_atomic_percent": {"B": 5.0, "C": 90.0, "N": 5.0}, "how_its_cells_were_made": "Learned potentials (NEPs) cooled 6 melts of about 100 atoms (starting temperature 5000 to 6000 K) at 43 to 210 K/ps, at the stated density. Of several coolings of each, the amorphous one of lowest energy was annealed by the learned potential PET-MAD. The amorphous ones were 6 from NEP89. VASP, in r²SCAN+rVV10 without spin, then relaxed each glass's atoms at 0 K. Springs hindered gas molecules from forming while it was hot. The density is an input. So fast a quench leaves far more dangling bonds than a real film has, and the composition may really crystallise or unmix.", "cell": "Number 3 of 6. One cell's values scatter about the glass's.", "atoms_in_the_cell": {"B": 5, "C": 90, "N": 5}, "structure": {"method": "A learned potential's quench, last relaxed in r²SCAN+rVV10 by our DFT code.", "cubic_cell_side_angstrom": 8.65, "positions_angstrom": {"B": [[3.39, 5.98, 1.64], [1.78, 2.82, 3.96], [0.73, 3.0, 1.35], [5.9, 6.57, 0.98], [8.45, 8.33, 5.0]], "C": [[1.64, 5.51, 5.94], [5.12, 2.42, 1.6], [7.43, 1.28, 3.15], [5.37, 6.39, 3.1], [4.54, 2.78, 4.8], [1.71, 0.28, 8.5], [1.17, 6.43, 6.99], [5.98, 0.72, 3.47], [4.48, 3.45, 2.61], [2.99, 2.32, 8.54], [1.9, 7.79, 6.52], [7.87, 0.85, 5.85], [7.86, 4.99, 8.52], [4.06, 3.14, 6.39], [7.82, 5.33, 7.22], [8.32, 5.9, 4.41], [2.0, 5.77, 2.45], [1.26, 2.21, 5.25], [4.37, 8.21, 6.01], [7.4, 2.54, 7.66], [4.5, 4.23, 0.29], [6.47, 0.48, 1.12], [6.3, 0.93, 5.97], [0.48, 5.63, 2.08], [6.22, 7.54, 3.7], [0.93, 8.32, 0.75], [3.04, 6.22, 0.1], [8.36, 2.18, 5.33], [3.17, 0.45, 4.11], [7.01, 4.17, 2.34], [6.06, 1.66, 7.35], [5.33, 0.85, 2.08], [8.28, 0.02, 3.46], [5.09, 2.78, 7.49], [2.9, 0.6, 1.86], [6.59, 2.99, 1.39], [5.85, 8.15, 6.2], [8.32, 6.65, 6.8], [6.97, 3.68, 8.63], [4.51, 4.71, 1.71], [1.6, 8.53, 1.97], [8.3, 7.49, 0.49], [5.77, 0.44, 8.37], [5.39, 6.65, 8.03], [4.25, 8.49, 1.7], [3.43, 5.49, 4.5], [5.37, 5.35, 6.95], [4.88, 5.37, 4.22], [7.82, 7.78, 7.71], [8.45, 0.5, 7.23], [2.18, 5.55, 3.76], [3.94, 4.78, 6.74], [3.07, 1.45, 3.11], [3.92, 7.28, 8.08], [2.91, 2.36, 7.0], [5.28, 3.81, 3.91], [3.4, 7.65, 6.73], [7.22, 4.87, 4.84], [7.88, 6.98, 5.39], [5.33, 1.35, 4.77], [6.41, 7.13, 5.2], [3.05, 5.36, 5.79], [8.61, 4.18, 2.23], [5.89, 5.68, 5.37], [7.5, 7.53, 2.84], [4.22, 8.64, 0.16], [1.32, 0.44, 7.14], [7.07, 7.71, 1.39], [1.08, 5.53, 4.71], [7.81, 3.09, 6.36], [8.57, 1.87, 0.87], [2.92, 0.92, 0.36], [6.25, 7.85, 7.59], [2.06, 4.46, 8.45], [3.44, 2.76, 3.56], [7.64, 4.38, 6.15], [6.82, 3.78, 3.82], [1.88, 1.68, 6.42], [5.68, 4.13, 7.94], [3.42, 4.86, 8.13], [7.36, 1.61, 1.62], [0.16, 6.0, 0.63], [5.93, 5.36, 1.99], [4.18, 0.44, 4.96], [1.02, 8.64, 3.13], [4.37, 2.76, 0.23], [0.48, 3.2, 3.17], [1.48, 5.88, 8.42], [1.93, 8.49, 4.19], [7.86, 2.55, 3.9]], "N": [[8.25, 6.32, 3.03], [1.89, 3.33, 0.43], [4.48, 7.06, 2.03], [8.41, 1.68, 8.13], [1.35, 8.01, 5.22]]}}, "density": {"method": "It's an input.", "g_per_cm3": 3.09}, "pressure": {"method": "The static pressure at that density, in r²SCAN+rVV10 by our DFT code.", "known_error": "It was within 1.5 GPa of VASP's in 19 films. It depends on the quench, and isn't a prediction of a deposited film's stress.", "gpa": 4.4}, "thermal_conductivity": {"method": "Calculated by the harmonic theory of Allen and Feldman, in r²SCAN+rVV10 without spin, by our plane-wave PAW DFT code. That relaxed the cell's atoms again at its volume, to 0.003 eV/Å, and found its force constants by perturbation theory, at 500 eV and the k-point (¼, ¼, ¼). They were interpolated to 4×4×4 wavevectors, with the long-ranged forces of the Born charges. A mode's diffusivity sums its couplings to the others by the heat flux, and we gave that sum's delta function a Gaussian's standard deviation of 3 meV, which is four spacings of the lower half of the modes. The modes have Bose–Einstein statistics, and the structure is frozen at every temperature. Anharmonicity, the long free paths of sound waves, any electrons' heat and a film's interfaces are left out.", "known_error": "It failed its check, and can read far too low. For 17 films of silicon nitride, silicon and carbon at room temperature, it gave a median 0.7 of the measured value, and 0.4 to 1.0 for eight in ten. It told them apart no better than one constant does. Hydrogenated silicon came out at a third of the measured value, and a bulk diamond-like carbon at under a tenth. Three carbon films read 0.8 to 1.5 at room temperature, and 0.4 to 0.9 at 100 K.", "cautions": ["Some of these results are doubtful; see the notes after them."], "at_300_k_w_per_m_k": 2.25, "along_x_y_and_z_at_300_k_w_per_m_k": [2.31, 1.87, 2.57], "by_temperature_w_per_m_k": {"100 K": 0.454, "150 K": 0.906, "200 K": 1.39, "250 K": 1.85, "300 K": 2.25, "400 K": 2.87, "500 K": 3.29, "600 K": 3.57}, "notes_on_the_results": {"cautions": ["In this cell, halving or doubling the Gaussian changes the value at 300 K by 15%.", "In this cell, halving or doubling the Gaussian changes the value at 100 K by 48%."]}}, "dielectric_response": {"method": "Perturbation theory in r²SCAN+rVV10 by our DFT code, on a shifted 2×2×2 mesh, with the ions' part from the harmonic modes at Γ. One soft mode can dominate that part in a cell.", "known_error": "These weren't checked against measurements, and defect levels in a quenched cell's gap can inflate them. In 16 cells the electronic constant was a median 7% above that of a method in VASP, and the static one 11%.", "electronic_dielectric_constant": 8.72, "static_dielectric_constant": 9.58, "mean_born_charges_e": {"B": 0.48, "C": 0.05, "N": -1.43}}, "run_times": ["r²SCAN+rVV10 relaxation, perturbation theory with a field and Allen–Feldman sums in our DFT code (100 atoms): 331 s on 16 vCPUs (AMD EPYC)."]}